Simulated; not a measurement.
{"formula": "BaYFe2O5", "space_group": "Pmma", "property": "refractive index and optical absorption", "method": {"name": "r²SCAN+U by independent particles, moved to HSE06's gap, without excitons, local fields, phonons or spin–orbit coupling", "program": "dft", "known_error": "We have no test on magnets, and in our tests on 54 other crystals with direct gaps over 1.2 eV, it missed the refractive index measured below the gap by 3% on average."}, "notes": ["In a magnet one shift for all transitions is crude, and those within an ion's own shell, which colour many such crystals, are missing.", "The onsets share the error of HSE06's gap. In our tests on 44 magnetic insulators of 3d metals, HSE06 missed the measured gap, mostly an edge of absorption, by 0.7 eV on average, and was usually too wide.", "The remaining notes are on the crystal's structure and ground state.", "In our tests on oxides, the gap in r²SCAN with a U missed measured ones by 0.5 eV on average, and was about as often too wide as too narrow.", "r²SCAN+U can choose the wrong magnetic order, or give one to a crystal that really has none."], "caution": "Some of these results are doubtful; see the notes after them.", "values": {"refractive_index_at_long_wavelengths": 2.16, "electronic_permittivity": 4.69, "refractive_index_at_589_nm": 2.28, "refractive_index_at_589_nm_by_polarisation": {"along a": 2.33, "along b": 2.28, "along c": 2.23}, "birefringence_at_long_wavelengths": 0.058, "birefringence_at_589_nm": 0.104, "abbe_number": null, "onset_of_direct_absorption_at_1_per_μm_eV": 2.35, "onset_above_band_gap_eV": 0.4, "onset_of_direct_absorption_at_10_per_μm_eV": 3.25, "direct_absorption_at_589_nm_per_μm": 0.13, "efficiency_of_an_ideal_solar_cell_0.5_μm_thick_by_direct_absorption_percent": 7.9}, "structure": {"cell": {"a": 8.069, "b": 3.844, "c": 7.568}, "sites": [["Ba", "2a", 0, 0, 0], ["Y", "2c", 0, 0, 0.5], ["Fe", "2f", 0.25, 0.5, 0.255], ["Fe", "2f", 0.25, 0.5, 0.731], ["O", "2e", 0.25, 0, 0.3143], ["O", "2e", 0.25, 0, 0.6775], ["O", "2f", 0.25, 0.5, 0.0051], ["O", "4j", 0.0127, 0.5, 0.3126]], "relaxed_in": "r²SCAN+U (U = 2.5 eV on Fe)", "starting_structure": "a measured one from the Crystallography Open Database"}, "ground_state": {"method": "r²SCAN+U", "program": "dft", "energy_above_hull_meV_per_atom": 19, "magnetic_order": "antiferromagnetic"}, "notes_on_the_results": {"notes": ["Every transition is moved up by 0.57 eV, which makes the least direct gap 2.00 eV, as in HSE06. The band gap in HSE06 is 1.95 eV, and without phonons nothing is absorbed between the two.", "The transition across r²SCAN+U's least direct gap is weak: its Kane energy 2|p|²/m is 0.01 eV, as a mean over polarisations (0.03 along a, 0.00 along b and 0.00 along c). The first transition at that point whose mean Kane energy is 1 eV or more lies 2.33 eV higher.", "Direct absorption that is under 1 per μm, but can still matter in a thick piece, begins at the least direct gap of 2.00 eV.", "Some polarisation reaches 1 per μm at 2.34 eV, but from 2.63 to 3.11 eV none does, and only at 3.26 eV do they all. By axis, it is first reached at 2.34 eV along a, 2.35 eV along b and 3.19 eV along c. In between, the strongest absorption falls back to 0.05 per μm, at 2.92 eV.", "Up to 9 eV, the mean ε₂, smoothed, has peaks of 0.27 at 2.4 eV, 1.5 at 3.4 eV and 3.9 at 4.6 eV.", "Light of 589 nm lies above the direct gap, so the index there is the real part of a complex one, which we haven't tested and which can change fast with the wavelength. The mean index rises by 0.0449 from 656 to 486 nm, for an Abbe number of 28.5, which doesn't count, since the crystal absorbs at or near those wavelengths.", "Sunlight (AM1.5G) offers 15.6 mA/cm² above the band gap of 1.95 eV, of which a film 500 nm thick on a mirror, with no reflection at its front, absorbs 5.3. With only the radiative loss of a perfect absorber with that gap, a film's efficiency would be 7.9%.", "A weaker band lies below the main absorption, and the onset at 1 per μm may be either's.", "The remaining notes are on the crystal's structure and ground state.", "The lowest calculated mixture of competing phases rests on the fitted energy of Fe, with which that metal's compounds are usually off by 0.1 eV for each of its atoms, and seldom by over 0.3. Alloys and other metal-rich compounds of Fe are left out in r²SCAN+U, and one of them might lower the mixture."]}, "run_times": {"this_property": ["HSE06 single point with band energies (36 atoms, 3×3×3 k-mesh, bands at 10 k-points, spin-polarised): 1.9 min on 32 vCPUs (AMD EPYC).", "r²SCAN+U single point with independent-particle optics, 2 runs (36 atoms, 96 k-points, spin-polarised): 55 s (1 k-point for the optics, 126 empty bands) and 42 min (183 empty bands) on 16 vCPUs (AMD EPYC).", "Together these used 13 vCPU-hours."]}}